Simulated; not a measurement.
{"formula": "Na3AgO2", "space_group": "Ibam", "property": "point defect", "of": {"defect": "F on O's site"}, "method": {"name": "HSE06 supercell at one k-point, with the atoms held where r²SCAN left them after a search in PBEsol, and corrected for its size", "program": "VASP 6.6.1, with our DFT code for the band gap and the permittivities, and pydefect 0.10.1 for the correction"}, "notes": ["Charges from +1 to −1 were calculated, in a supercell of 60 atoms whose images lie 10.2 Å apart. There, at one mean-value k-point, away from Γ, VASP relaxed twelve defect structures with PBEsol, and then, with r²SCAN, the best at each charge that the defect held. A relaxation stops, often at its first step in the second functional, once it is predicted to gain under 4 meV more in the first or 8 meV in the second, and that gain is counted. One that runs out of steps may have up to 50 meV left. The size correction (after Kumagai and Oba) uses a static permittivity of 6.8 to 7.1 by axis.", "Only the nearest neighbours are listed, so longer bonds may be left out.", "The remaining notes are on the crystal's structure and ground state.", "r²SCAN puts Cu's and Ag's filled d levels too high, so such a compound's gap is typically 0.8 to 1.5 eV too narrow, and can close."], "caution": "Some of these results are doubtful; see the notes after them.", "values": {"host_band_gap_eV": 2.28, "stable_charges": null, "transition_levels": [{"charges": "+1/0", "above_valence_band_eV": null, "below_conduction_band_eV": null}, {"charges": "0/-1", "above_valence_band_eV": null, "below_conduction_band_eV": null}]}, "structure": {"cell": {"a": 5.432, "b": 10.843, "c": 5.882}, "sites": [["Na", "4a", 0, 0, 0.25], ["Na", "8g", 0, 0.2604, 0.25], ["Ag", "4d", 0.5, 0, 0], ["O", "8j", 0.2258, 0.1353, 0]], "relaxed_in": "r²SCAN", "starting_structure": "a measured one from the Crystallography Open Database"}, "ground_state": {"method": "r²SCAN", "program": "our DFT code", "energy_above_hull_meV_per_atom": 0, "magnetic_order": "none"}, "notes_on_the_results": {"notes": ["VASP then ran HSE06 on four of the defect's structures and on the perfect cell, with the atoms held. Those are the states that were stable in r²SCAN or might become so, and the hybrid hasn't tested any other charge. The valence-band top is the perfect cell's highest level, moved by r²SCAN's step from its k-point to the true top, and the gap of 2.3 eV is HSE06's by our DFT code.", "As the Fermi level rises through the gap, the defect's charge seems to go from +1 to 0, then −1. (+1/0) isn't settled: at a charge of 0, the study in r²SCAN, with self-interaction taken out, traps its electron, and the hybrid binds it less than that study does, and by under 0.6 eV if at all, on a structure from that study. Whatever that state's energy, the charges +1 and −1 cross 1.96 eV above the valence-band top and 0.31 eV below the conduction-band bottom, so the donor level is at least that deep. (0/−1) isn't settled: at a charge of 0, the study in r²SCAN, with self-interaction taken out, traps its electron, and the hybrid binds it less than that study does, and by under 0.6 eV if at all, on a structure from that study. The charge of −1 may not be stable at all, since the state at a charge of 0 may lie lower.", "Counting from the valence-band top, the study from r²SCAN's energies, in the same gap, has (+1/0) at 1.17 eV. That study's energy at a charge of 0 isn't plain r²SCAN's, whose self-interaction tends to spread a carrier. The trapped electron's energy is taken from its orbital, as calculated in the same structure without that carrier. Not all of that study's levels are settled.", "At a charge of +1, it has 1 Ag at 2.29 Å and 6 Na at 2.35 to 2.57 Å, where O had 1 Ag at 2.09 Å and 6 Na at 2.35 to 2.41 Å. At a charge of −1, it has 4 Na at 2.12 to 2.21 Å, where O had 1 Ag at 2.09 Å and 6 Na at 2.35 to 2.41 Å (of which 2 Na are now 3.07 Å away and 1 Ag is now 3.05 Å away), and lies 1.0 Å off the site.", "With self-interaction taken out, the study in r²SCAN traps an electron 1.11 eV from the conduction-band bottom, at a charge of 0. Methods can differ by half an eV or more on such a carrier, even on one structure.", "These further numbers aren't settled. A state at a charge of 0 isn't counted, since a carrier is bound less than in r²SCAN with its self-interaction taken out. If it is counted, then by HSE06's own states, at +1, 0 and −1, (+1/0) lies 0.60 eV below the conduction-band bottom, and (0/−1) lies 0.03 eV below the conduction-band bottom.", "No starting structure put a second electron into the first one's distortion, so a state with two may lie lower than any here, which would deepen its level or add one.", "The remaining notes are on the crystal's structure and ground state.", "Learned potentials relaxed some other structures of this formula and put them higher, and DFT didn't calculate them, so one may still be lower."], "on_the_method": {"known_error": "Twenty donors' levels were 0.13 eV from measured ones on average, but the eight deeper than 0.1 eV were 0.3 off and the worst 1.2."}}, "run_times": {"this_property": ["Our DFT code, r²SCAN single point (12 atoms, 72 k-points): 8 s on 4 vCPUs (AMD EPYC).", "Our DFT code, HSE06 single point with band energies (12 atoms, 75 k-points, bands at 1 k-point): 37 s on 16 vCPUs (AMD EPYC).", "Our DFT code, r²SCAN single point with band energies (12 atoms, 135 k-points, bands at 4 k-points): 12 s on 4 vCPUs (AMD EPYC).", "Our DFT code, r²SCAN DFPT Γ-point phonons, permittivity and Born charges with their ground state (12 atoms, 96 k-points, further k-points of its own for the field's response): 38 s on 16 vCPUs (AMD EPYC).", "pydefect, finite-size charge corrections, 18 runs: 2 to 3 s each on 4 vCPUs, summing to 41 s.", "Its runs, timed or not, include those on the perfect crystal, and the semilocal search for the defect's structures."]}}